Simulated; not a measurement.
{"formula": "NbS2", "space_group": "P1", "property": "band gap", "method": {"name": "HSE06, without phonons or spin–orbit coupling", "program": "dft", "known_error": "In our tests HSE06 left no gap in two magnets that are measured to have one of about 1 eV or more."}, "notes": ["The calculation keeps the crystal's symmetry, so it could miss a gap that needs orbitals or charges to order, or atoms to pair.", "Spin–orbit coupling, which is left out, can open a gap in a partly filled 4d or 5d shell.", "An atomic sphere holds only a third to three quarters of a 4d or 5d ion's spin.", "The remaining notes are on the crystal's structure and ground state.", "r²SCAN+rVV10 can give a metal moments that are too large, or that the real one lacks, and can choose the wrong order."], "caution": "The crystal's structure or ground state is in some doubt; see the notes after the results.", "values": {"band_gap_eV": 0.0, "sizes_of_the_largest_moments_within_atomic_spheres_μB": {"Nb": 0.51}}, "measured": ["Measured on NbS2 (P63/mmc): band gap 0 eV (a metal, no gap).", "Measured on NbS2 (2H, P63/mmc): band gap 0 eV (a metal, no gap)."], "structure": {"cell": {"a": 3.362, "b": 3.36, "c": 18.369, "alpha": 84.68, "beta": 89.92, "gamma": 60.01}, "sites": [["Nb", "1a", 0, 0, 0], ["Nb", "1a", 0.2126, 0.5554, 0.6661], ["Nb", "1a", 0.446, 0.1077, 0.332], ["S", "1a", 0.519, -0.0554, 0.5823], ["S", "1a", 0.306, 0.3895, 0.9159], ["S", "1a", 0.9067, 0.1658, 0.7502], ["S", "1a", 1.0831, 0.8322, 0.2472], ["S", "1a", 1.1386, 0.7183, 0.417], ["S", "1a", 0.6937, 0.6108, 0.0839]], "relaxed_in": "r²SCAN+rVV10", "starting_structure": "a calculated one from the Materials Project"}, "ground_state": {"method": "r²SCAN+rVV10", "program": "dft", "energy_above_hull_meV_per_atom": 32, "band_gap_eV": 0.0, "magnetic_order": "antiferromagnetic"}, "notes_on_the_results": {"notes": ["The remaining notes are on the crystal's structure and ground state.", "The crystal's relaxation moved far from the starting structure.", "The crystal's structure is within 0.1 Å of space group R3m.", "The crystal lies 32 meV per atom above another structure of this formula, one from the Materials Project in space group P6_3/mmc."]}, "run_times": {"this_property": ["HSE06 single point with band energies (36 atoms, 10 k-points, bands at 13 k-points, spin-polarised): 32 min on 32 vCPUs (AMD EPYC).", "PBEsol+U single point, 6 runs (36 atoms, 6 k-points, spin-polarised): 27 to 42 s each on 4 vCPUs (AMD EPYC), summing to 3.6 min.", "PBEsol+U search for the lowest filling of the orbitals (36 atoms, 6 k-points, spin-polarised, light settings): 4.3 min on 4 vCPUs (AMD EPYC).", "HSE06 single point with band energies (36 atoms, 10 k-points, bands at 13 k-points, spin-polarised): 5.0 min on 32 vCPUs (AMD EPYC).", "Together these used 20 vCPU-hours."]}}